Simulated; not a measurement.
{"formula": "K2MnS3", "space_group": "Cmcm", "property": "magnetic ground state among collinear orders", "method": {"name": "r²SCAN+rVV10", "program": "dft", "known_error": "On metals of V to Ni other than oxides and halides in our tests, it told rightly whether a magnet has a net moment or is an antiferromagnet in 82 of 96, made strong magnets' net moments 14% too large on average, and gave moments to 13 of 22 that have no magnetic order. Its competing phases and elements may have used any of our builds. Put on one zero, their energies agreed within 0.13 meV per atom in nine of ten, but about one magnetic run in fifty ended in another state."}, "notes": ["The moments are spins alone, and a site's is that within a sphere whose radius is about 0.4 of its atom's shortest bond.", "A label such as S2 counts that element's sites, in the structure's order.", "Plain r²SCAN's moments in the antiferromagnetic metals that we tested were about right where the measured ones are large, but 1 to 2 μB too high where those are about 2 μB or less. Plain r²SCAN also gives moments, small or large, to many metals that have no magnetic order."], "caution": "Some of these results are doubtful; see the notes after them.", "values": {"magnetic_order": "antiferromagnetic", "kind_of_order_is_decided_in_this_method": false, "net_moment_μB_per_formula_unit": 0.0, "site_moments_μB": {"Mn": [2.89, -2.89], "S2": [0.1, -0.1]}, "list_of_orders": [{"order": "the ground state's order (spins opposed in none of the Mn–Mn pairs at 3.33 Å and all at 7.10 Å)", "energy_meV_per_magnetic_atom": -0.9}, {"order": "parallel spins", "energy_meV_per_magnetic_atom": 0}, {"order": "spins opposed in none of the Mn–Mn pairs at 3.33 Å and 1/4 at 7.10 Å", "energy_meV_per_magnetic_atom": 8.4}, {"order": "spins opposed in none of the Mn–Mn pairs at 3.33 Å and half at 7.10 Å", "energy_meV_per_magnetic_atom": 12.4}, {"order": "spins opposed in all of the Mn–Mn pairs at 3.33 Å and none at 7.10 Å", "energy_meV_per_magnetic_atom": 45}]}, "structure": {"cell": {"a": 11.463, "b": 8.345, "c": 6.186}, "sites": [["K", "8g", 0.1519, 0.162, 0.25], ["Mn", "4c", 0, 0.5742, 0.25], ["S", "4c", 0, 0.8391, 0.25], ["S", "8e", 0.363, 0, 0]], "relaxed_in": "r²SCAN+rVV10", "starting_structure": "a calculated one from the Alexandria database"}, "ground_state": {"method": "r²SCAN+rVV10", "program": "dft", "energy_above_hull_meV_per_atom": 53}, "notes_on_the_results": {"notes": ["By their coarse meshes of k-points, the list's energies can be several meV off.", "The crystal's relaxation began in space group C2/c with 12 atoms in the primitive cell, and ended within 0.03 Å of the higher symmetry of space group Cmcm.", "The magnetic order is undecided, since the lowest states are too close to rank with confidence. One of them has a net moment of 3.0 μB per formula unit, and the values are for another. Spins are parallel out to 6.19 Å, and opposed in all of the Mn–Mn pairs at 7.09 Å and in all at 7.14 Å. The spins form alternating (100) layers, 5.7 Å apart.", "This is the lowest state found from 11 collinear starts. The list's distances and energies, per Mn, are from rougher runs with fewer k-points, on the structure relaxed from parallel spins. With the two compared states relaxed and with the full k-points, this state lies 0.8 meV per Mn below parallel spins. The list leaves out further states, from +61 up.", "The ground state's bands, in r²SCAN+rVV10, touch or overlap only slightly, and that functional can close a real gap."]}}